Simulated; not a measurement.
{"material": "amorphous La₅₂Nb₃₄Ga₁₄ oxide", "family": "optical oxide films and glasses", "design": {"base": "La", "second": "Ga", "second_percent": 14, "third": "Nb", "third_percent": 34, "fourth": null, "fourth_percent": 0}, "nominal_atomic_percent": {"Ga": 4.93, "La": 18.31, "Nb": 11.97, "O": 64.79}, "method": "One cell of this glass, which learned potentials quenched from the melt and DFT then relaxed. One cell's values scatter about the glass's. Springs kept the hot anions from pairing. So fast a quench leaves more disorder than a real glass has, and the composition may really crystallise or unmix. VASP then calculated the cells in r²SCAN+rVV10 at one k-point, without spin. A cell counts as relaxed if no force is over 0.15 eV/Å. A learned potential proposes how the ions follow a strain or a field, and directions in which it slides are pinned. That can leave one cell's modulus a fifth too high. The moduli are Voigt's averages, an upper bound. Neighbours are counted within 1.32 times the cation's usual distance to its three nearest anions, and their means are over the cations. The mean bond length averages each kind of bond's median. The formation energy is from the elements' crystals and molecules, whose runs had their own cutoff and k-meshes, with no correction. The electrons' responses are plain r²SCAN's. The spectrum is of independent electrons on a finer mesh, with the empty bands raised by HSE06's shift. Tauc's line is fitted where α is 30,000 to 200,000 per cm, and no gap is given where it ends well below the cells' lowest transitions. The index is at 633 nm, from ε∞ in a finite field, with that spectrum's dispersion.", "check_against_measurements": {"summary": "Against measurements on dense films and bulk glasses of oxides and oxynitrides, this method's mean error, and its root-mean-square error in a change, were: density 1% low and 5% (45 cases); Young's modulus 18% low and 21% (29 cases); index 1% high and 3% (34 cases); dielectric constant κ 3% low and 37% (76 cases); Tauc gap 13% low and 23% (31 cases, and 1 with no value). Over amorphous materials of all sorts, they were 1% high and 2% for 50 bond lengths, and 1% high and 13% for 53 coordination numbers. No formation energy or thermal conductivity was compared.", "properties": {"density": {"bar": "met", "least_change_taken_as_resolved": "12%"}, "Young's modulus": {"bar": "missed, with an error in a change of 21% (23% among films), against a bar of 11% and 64% for predicting no change", "least_change_taken_as_resolved": "26%"}, "refractive index": {"bar": "missed, with an error in a change of 4.1% among films, against a bar of 3.5% and 19% for predicting no change", "least_change_taken_as_resolved": "7%"}, "dielectric constant κ": {"bar": "missed, with an error in a change of 37% (45% among films), against a bar of 15% and 90% for predicting no change", "least_change_taken_as_resolved": "57%"}, "Tauc gap": {"bar": "missed, with an error in a change of 23%, against a bar of 9% and 39% for predicting no change", "least_change_taken_as_resolved": "26%"}, "mean bond length": {"bar": "missed, with an error in a change of 2.7% among films, against a bar of 2% and 22% for predicting no change", "least_change_taken_as_resolved": "4%"}, "mean coordination number": {"bar": "missed, with an error in a change of 13% (15% among films), against a bar of 10% and 69% for predicting no change", "least_change_taken_as_resolved": "17%"}}}, "known_limit": "In the comparison with measurements, five of nine films with much La or Zr had a calculated κ of 1.6 to 1.8 times the measured one, though two of LaLuO₃ had a third too little. So a rise in κ that comes from adding either may not be real.", "atoms_in_the_cell": {"Ga": 5, "La": 19, "Nb": 12, "O": 66}, "density_g_per_cm3": 5.639, "youngs_modulus_gpa": 82.696, "mean_coordination": 6.444, "mean_bond_length_angstrom": 2.29, "formation_energy_ev_per_atom": -3.271, "static_dielectric_constant": 19.96, "refractive_index": 2.068, "tauc_gap_ev": 4.697, "bulk_modulus_gpa": 90.591, "shear_modulus_gpa": 30.677, "electronic_dielectric_constant": 4.124, "hse06_gap_between_levels_at_gamma_ev": 4.545, "failures": [], "structure_from_the_learned_potential": {"cubic_cell_side_angstrom": 11.549, "positions_angstrom": {"Ga": [[7.387, 10.747, 10.82], [0.109, 1.558, 10.762], [9.834, 4.05, 11.119], [6.091, 5.985, 8.71], [7.473, 0.201, 5.157]], "La": [[6.548, 3.954, 5.955], [6.281, 4.076, 11.484], [3.275, 6.435, 0.151], [0.02, 3.503, 7.843], [0.375, 10.797, 4.75], [5.727, 0.979, 8.273], [1.794, 11.519, 8.565], [6.601, 8.473, 6.333], [1.092, 5.642, 4.275], [2.254, 2.181, 5.315], [9.014, 4.963, 2.93], [3.959, 0.814, 0.292], [11.42, 10.146, 0.094], [0.624, 2.609, 2.026], [8.34, 7.692, 0.113], [5.923, 10.242, 2.537], [8.592, 1.107, 1.501], [1.027, 7.537, 8.872], [9.51, 0.158, 7.558]], "Nb": [[4.087, 3.359, 2.66], [4.943, 9.214, 9.388], [3.442, 5.396, 7.085], [10.067, 2.41, 4.922], [10.397, 7.474, 6.13], [0.018, 6.461, 1.034], [5.852, 6.673, 2.633], [3.993, 10.838, 5.798], [3.398, 3.623, 9.578], [9.028, 6.058, 8.664], [2.384, 9.112, 2.153], [2.75, 8.078, 5.718]], "O": [[3.581, 8.155, 9.943], [8.907, 10.144, 0.099], [4.345, 3.722, 7.706], [4.415, 8.833, 5.182], [7.133, 5.786, 1.484], [11.332, 5.002, 2.371], [7.008, 8.186, 2.4], [0.938, 6.303, 10.978], [4.626, 5.156, 1.899], [2.995, 1.862, 2.163], [5.125, 10.054, 7.548], [3.063, 3.97, 11.387], [9.795, 2.715, 2.877], [9.864, 4.44, 9.326], [2.791, 11.447, 4.547], [3.26, 6.278, 5.218], [2.388, 9.797, 6.634], [1.965, 8.763, 0.413], [5.301, 5.926, 6.894], [1.651, 0.545, 11.022], [8.544, 3.693, 4.812], [4.274, 11.003, 9.783], [7.57, 6.058, 10.117], [7.613, 0.121, 3.318], [10.63, 8.041, 1.146], [6.274, 9.206, 10.782], [0.776, 0.758, 6.609], [11.507, 3.315, 11.298], [2.067, 4.318, 6.321], [8.662, 7.266, 7.011], [7.499, 4.979, 7.884], [9.74, 7.449, 9.691], [0.817, 7.367, 6.185], [0.297, 1.471, 4.012], [10.787, 6.054, 7.59], [3.049, 7.313, 7.518], [11.057, 1.181, 9.104], [4.895, 5.327, 9.969], [3.738, 0.802, 6.909], [10.193, 6.683, 4.477], [0.907, 10.238, 2.343], [7.631, 0.038, 9.228], [4.31, 7.8, 2.166], [9.804, 2.412, 6.881], [6.986, 1.573, 6.365], [4.7, 3.098, 4.368], [3.691, 10.451, 1.869], [10.52, 9.315, 6.151], [1.628, 6.804, 2.054], [2.28, 3.931, 3.321], [7.836, 10.355, 6.332], [9.77, 5.65, 0.514], [2.072, 2.472, 8.97], [4.886, 2.401, 10.064], [2.416, 5.205, 8.805], [6.109, 7.852, 8.506], [10.78, 0.835, 0.722], [1.864, 8.534, 4.069], [6.445, 0.078, 0.612], [9.617, 0.532, 5.133], [6.41, 6.069, 4.26], [11.435, 3.682, 5.286], [5.602, 11.075, 4.857], [5.421, 2.584, 1.504], [8.394, 3.139, 0.217], [0.557, 9.664, 9.367]]}}, "structure_relaxed_by_dft": {"cubic_cell_side_angstrom": 11.495, "positions_angstrom": {"Ga": [[7.339, 10.67, 10.769], [0.136, 1.56, 10.703], [9.789, 4.031, 11.059], [6.064, 5.958, 8.691], [7.466, 0.195, 5.12]], "La": [[6.49, 3.931, 5.922], [6.261, 4.057, 11.441], [3.245, 6.391, 0.154], [0.013, 3.466, 7.807], [0.394, 10.738, 4.724], [5.716, 0.973, 8.227], [1.798, 11.46, 8.512], [6.55, 8.408, 6.277], [1.087, 5.63, 4.263], [2.269, 2.189, 5.288], [8.961, 4.994, 2.986], [3.95, 0.805, 0.282], [11.359, 10.098, 0.095], [0.621, 2.608, 2.021], [8.295, 7.658, 0.154], [5.903, 10.174, 2.516], [8.547, 1.1, 1.466], [0.997, 7.497, 8.837], [9.497, 0.092, 7.525]], "Nb": [[4.069, 3.336, 2.65], [4.923, 9.152, 9.347], [3.421, 5.395, 7.06], [10.026, 2.39, 4.895], [10.349, 7.459, 6.103], [0.006, 6.431, 1.04], [5.819, 6.635, 2.654], [3.989, 10.798, 5.751], [3.388, 3.607, 9.546], [8.977, 6.059, 8.625], [2.376, 9.075, 2.136], [2.733, 8.054, 5.678]], "O": [[3.561, 8.097, 9.909], [8.864, 10.111, 0.138], [4.338, 3.717, 7.67], [4.391, 8.798, 5.096], [7.097, 5.765, 1.493], [11.272, 4.968, 2.362], [6.999, 8.138, 2.461], [0.909, 6.259, 10.924], [4.606, 5.129, 1.904], [2.96, 1.856, 2.139], [5.07, 9.988, 7.492], [3.045, 3.911, 11.365], [9.707, 2.71, 2.866], [9.83, 4.441, 9.268], [2.789, 11.4, 4.488], [3.265, 6.25, 5.189], [2.351, 9.779, 6.57], [1.928, 8.701, 0.401], [5.275, 5.943, 6.869], [1.664, 0.527, 10.96], [8.498, 3.688, 4.822], [4.281, 10.956, 9.735], [7.531, 6.026, 10.093], [7.581, 0.123, 3.274], [10.558, 8.01, 1.18], [6.241, 9.118, 10.768], [0.766, 0.79, 6.58], [11.481, 3.322, 11.227], [2.049, 4.31, 6.308], [8.609, 7.233, 6.977], [7.458, 4.946, 7.86], [9.674, 7.461, 9.657], [0.818, 7.329, 6.147], [0.283, 1.47, 3.989], [10.739, 6.054, 7.554], [3.03, 7.316, 7.483], [11.002, 1.158, 9.061], [4.859, 5.304, 9.953], [3.731, 0.816, 6.861], [10.141, 6.691, 4.433], [0.901, 10.215, 2.326], [7.61, 11.479, 9.159], [4.297, 7.777, 2.145], [9.755, 2.373, 6.841], [6.953, 1.563, 6.332], [4.666, 3.053, 4.368], [3.678, 10.413, 1.846], [10.484, 9.3, 6.171], [1.625, 6.763, 2.047], [2.277, 3.918, 3.317], [7.808, 10.274, 6.287], [9.702, 5.622, 0.519], [2.057, 2.463, 8.927], [4.897, 2.398, 10.007], [2.417, 5.206, 8.794], [6.109, 7.826, 8.478], [10.747, 0.843, 0.721], [1.832, 8.479, 4.027], [6.395, 0.079, 0.597], [9.57, 0.501, 5.079], [6.439, 6.003, 4.265], [11.377, 3.681, 5.247], [5.596, 11.028, 4.818], [5.418, 2.561, 1.519], [8.343, 3.078, 0.135], [0.525, 9.637, 9.311]]}}, "run_times": ["melt and quench on the learned potential PET-MAD-S 1.6 (with VASP's single points, to correct its pressure), 6 runs (97 to 102 atoms): 7,860 to 13,293 s each on 4 vCPUs (AMD EPYC).", "r²SCAN+rVV10 relaxation in VASP, 6 runs (97 to 102 atoms): 895 to 3,928 s each on 16 vCPUs (AMD EPYC, Intel Xeon).", "r²SCAN response to a field in VASP, 4 runs (97 to 102 atoms): 4,358 to 6,327 s each on 16 vCPUs (AMD EPYC).", "r²SCAN response to a field in VASP (again, by damped steps, as the Born charges had missed their sum rule) (102 atoms): 2,921 s on 16 vCPUs (Intel Xeon).", "r²SCAN+rVV10 force constants in VASP, 4 runs (97 to 102 atoms): 1,428 to 5,555 s each on 16 vCPUs (AMD EPYC, Intel Xeon).", "r²SCAN+rVV10 elastic constants in VASP, 6 runs (97 to 102 atoms): 3,448 to 7,439 s each on 16 vCPUs (AMD EPYC, Intel Xeon).", "HSE06 levels in VASP, 4 runs (97 to 102 atoms): 501 to 583 s each on 16 vCPUs (AMD EPYC, Intel Xeon).", "r²SCAN optical spectrum in VASP, 4 runs (97 to 102 atoms): 1,119 to 1,586 s each on 16 vCPUs (AMD EPYC, Intel Xeon)."]}